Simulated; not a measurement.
{"material": "amorphous SiO₂/largely crystalline HfO₂ with an oxide layer of 75% Sc and 25% Y", "family": "dipole layers between amorphous silica and largely crystalline hafnia", "design": {"dopant": "Y", "codopant": "Sc", "share": 75}, "added_cations_1e14_per_cm2": {"Sc": 5.44, "Y": 1.81}, "method": "Learned potentials made this structure. NEP89 quenched the two films, and PET-MAD relaxed them, and then, with every mass set to 25 u, melted the middle of the stack at 5000 K, held it at 3200 K for 4.5 ps, cooled it to 1400 K in 9 ps and then to 100 K, and relaxed it. r²SCAN at 500 eV (PAW, Γ point, dipole correction) then relaxed it for up to 12 steps, towards 0.12 eV/Å. Atoms tagged 0 stayed where the potentials put them, and those tagged 2 moved as one body. The undoped stacks' and crystalline oxides' values were calculated beforehand in the DFT code, with the same PAW files. A threshold shift is the vacuum step of a blank, which is the same stack with a layer of HfO₂, less this stack's.", "check_against_measurements": "This method missed its check: for six elements, differences between mean shifts were 0.32 V off, where 0.25 was allowed and predicting no change gives 0.44. That supports a large change's direction, and not its size. The other quantities are unchecked. Measured with Sc alone, in other stacks: −0.05 V for a whole film of its oxide, with fixed charge taken out (Adachi et al., ECS Transactions 11(4), 157, 2007). Measured with Y alone, in other stacks: −0.14 V for 0.1 nm of its oxide, and −0.22 V for 0.7 nm (Zheng et al., IEEE Transactions on Electron Devices, 2022).", "limits": "There is no silicon channel, gate metal or fixed charge, and the layer was put at the interface by hand. The potentials have no explicit long-range electrostatics. PET-MAD's energies favour large dipoles more than r²SCAN's do, so it probably exaggerates differences between layers. The slab's free faces can set its gap. The melt's height is fixed by an assumed volume for each oxide, which the added thickness mostly repeats.", "note": "This is one small glass. Its step scatters from glass to glass by 0.6 to 1.2 V, depending on the layer, so only the mean of many is a prediction. A state's shares are as the DFT code divides it among the atoms, and another division would give other shares.", "zero_of_the_shifts": "The blank only adds HfO₂ to HfO₂, which should shift nothing, yet its vacuum step lies 0.26 ± 0.05 V from that of the stack with no layer, for an unknown cause. So the zero of these shifts is unsure by about that much, and those from the blank were mostly more negative than the measured ones. This layer's mean shift is negative from the blank and positive from the stack with no layer, so the calculation doesn't show which way it moves a threshold.", "threshold_shift_of_all_cells_V": {"mean": -0.136, "standard_error": 0.066, "cells": 128, "mean_from_the_stack_with_no_layer": 0.129}, "r2SCAN": {"vacuum_step_hafnia_less_silica_eV": -1.164, "slab_gap_eV": 4.07, "highest_filled_state_shares": {"O": 0.95, "Si": 0.0, "Hf": 0.05, "Sc": 0.0, "Y": 0.0}, "lowest_empty_state_shares": {"O": 0.18, "Si": 0.01, "Hf": 0.0, "Sc": 0.8, "Y": 0.0}, "threshold_shift_V": -0.38, "largest_force_left_eV_per_angstrom": 0.211, "dopants": {"Sc": {"effective_coordination_number": 4.67, "oxygen_bond_angstrom": 2.071, "share_of_its_oxygens_on_Si": 0.48, "share_of_its_oxygens_on_Hf": 0.62}, "Y": {"effective_coordination_number": 4.82, "oxygen_bond_angstrom": 2.225, "share_of_its_oxygens_on_Si": 0.73, "share_of_its_oxygens_on_Hf": 0.55}}, "Si_O_Si_bridges": 37, "oxygens_on_one_Si": 22, "O_O_bonds": 0}, "structure_from_the_learned_potentials": {"cell_angstrom": [10.5, 10.5, 29.0], "elements": "O Si Si Si O O O Si O O O O O O O Si O O Si Si O O Si O O Si O O Si O Si O Si O Si O O O Si O O O O O Si Si O O O Si O O O O Si O O Si O O O O O Si O Si O Si Si Si O O O O O Hf O Hf O O Hf Hf Hf Hf Hf O O O Hf O O O O Hf O Hf O O O O O O O O O O O O O Hf O Hf Hf O Hf Hf O O O O Hf Hf O O O Hf O O Hf O Hf Hf Hf O O O Hf O O O O Hf O O O O Sc Sc Sc O O Sc O O O O Sc Y Y O O O O Sc", "tags": "11101010011010101100010010001110100001111110111101101010100001010011101011112111111121212122222122121222122212212221111121112221112222112212212111111111111111111111", "positions_angstrom": [[1.494, 9.983, 12.264], [6.144, 9.176, 10.552], [9.97, 5.893, 12.215], [6.634, 8.382, 7.583], [5.5, 1.353, 13.202], [3.826, 2.789, 8.898], [6.583, 8.008, 11.607], [9.465, 2.589, 8.351], [0.504, 2.255, 7.887], [1.728, 8.327, 9.659], [0.23, 6.784, 11.098], [0.215, 10.23, 7.844], [4.549, 9.241, 10.493], [9.564, 5.928, 6.163], [6.682, 0.139, 11.06], [0.152, 10.073, 6.209], [1.684, 3.639, 10.387], [9.857, 4.424, 11.516], [8.408, 1.641, 5.914], [4.251, 2.934, 7.358], [5.741, 6.997, 7.585], [8.152, 8.458, 16.169], [5.97, 5.375, 7.506], [7.142, 5.053, 6.442], [6.653, 5.38, 11.408], [5.689, 0.572, 6.176], [8.088, 7.968, 7.04], [10.138, 7.206, 8.474], [0.245, 3.186, 11.045], [2.276, 2.607, 15.093], [5.962, 4.305, 10.479], [8.391, 1.663, 7.549], [3.278, 3.16, 10.382], [6.766, 9.087, 9.025], [2.854, 0.858, 6.222], [1.548, 0.157, 5.55], [4.211, 0.313, 5.506], [1.284, 0.693, 10.03], [0.192, 7.871, 9.881], [8.124, 1.376, 12.704], [4.341, 4.36, 10.737], [0.464, 8.73, 14.45], [3.405, 1.922, 11.397], [4.683, 4.481, 7.059], [1.817, 9.047, 13.575], [6.797, 9.367, 16.342], [6.308, 6.27, 13.826], [9.646, 2.358, 9.997], [3.076, 2.492, 6.297], [8.553, 1.791, 14.288], [9.817, 9.151, 10.44], [6.43, 4.784, 8.942], [0.524, 2.062, 12.185], [9.149, 4.119, 7.954], [6.964, 6.619, 12.401], [2.651, 0.53, 7.832], [8.379, 5.127, 15.966], [9.586, 7.378, 6.94], [9.504, 0.503, 5.515], [8.792, 3.213, 5.515], [6.974, 1.133, 5.325], [6.447, 2.795, 11.016], [6.045, 9.573, 6.67], [6.624, 1.467, 11.96], [5.433, 1.809, 7.213], [8.686, 4.574, 6.46], [4.717, 1.035, 15.911], [5.894, 1.081, 14.798], [3.149, 3.699, 15.93], [1.196, 0.878, 8.466], [7.092, 2.198, 15.029], [10.424, 8.464, 6.043], [8.514, 2.861, 20.003], [8.458, 5.3, 18.928], [1.575, 2.857, 19.858], [8.411, 6.632, 17.295], [10.25, 1.452, 21.86], [3.192, 4.348, 19.372], [3.34, 0.617, 18.056], [10.249, 8.274, 17.908], [1.389, 1.451, 18.14], [1.549, 7.098, 18.123], [10.197, 9.413, 19.582], [6.893, 9.348, 19.607], [6.75, 5.231, 23.248], [8.608, 8.198, 20.134], [5.001, 9.183, 23.613], [5.196, 5.427, 19.522], [5.002, 7.815, 22.142], [5.284, 8.749, 16.628], [3.246, 3.98, 21.662], [6.75, 6.698, 21.854], [10.253, 3.98, 21.665], [10.25, 5.229, 23.251], [3.248, 1.451, 21.857], [8.477, 1.594, 18.38], [4.997, 3.933, 23.613], [1.503, 9.179, 23.614], [3.278, 8.524, 18.193], [10.249, 6.699, 21.858], [5.001, 8.178, 20.021], [1.502, 3.932, 23.625], [1.499, 1.122, 23.675], [8.5, 1.126, 23.674], [10.052, 0.371, 17.969], [8.496, 6.377, 23.672], [6.757, 3.978, 21.665], [5.001, 1.124, 23.667], [2.991, 3.22, 17.569], [5.0, 2.565, 22.141], [6.757, 9.228, 21.659], [3.31, 9.764, 16.374], [1.499, 7.814, 22.139], [1.499, 6.376, 23.672], [8.501, 7.816, 22.14], [1.45, 6.7, 14.873], [1.471, 0.139, 19.673], [0.21, 5.671, 13.651], [3.307, 5.934, 18.028], [1.394, 8.059, 19.975], [10.25, 10.476, 23.245], [3.424, 9.771, 19.699], [1.48, 0.128, 16.501], [7.064, 0.023, 17.567], [3.252, 6.7, 21.858], [6.752, 10.479, 23.244], [10.252, 9.228, 21.658], [8.421, 0.223, 19.83], [6.786, 4.218, 19.509], [6.817, 2.805, 18.026], [1.499, 2.567, 22.149], [8.502, 2.569, 22.146], [3.249, 10.476, 23.244], [8.505, 3.934, 23.623], [2.286, 7.946, 16.193], [1.27, 5.381, 19.264], [3.249, 5.228, 23.249], [6.754, 1.45, 21.854], [5.258, 0.198, 19.601], [5.002, 6.376, 23.675], [8.503, 9.182, 23.615], [5.019, 7.077, 18.186], [3.249, 9.228, 21.657], [0.138, 6.26, 16.617], [4.68, 3.937, 15.55], [2.202, 5.007, 15.619], [10.135, 9.653, 16.119], [2.715, 9.708, 10.476], [6.419, 4.959, 15.311], [9.417, 3.101, 14.244], [8.578, 6.611, 12.545], [5.097, 1.646, 18.173], [10.2, 2.902, 17.788], [6.97, 7.822, 18.356], [4.834, 2.915, 19.811], [6.27, 5.98, 16.987], [10.167, 0.317, 11.299], [10.344, 4.162, 15.748], [2.455, 1.512, 13.269], [6.622, 10.132, 14.9], [2.923, 10.022, 14.313], [9.277, 0.606, 15.094], [2.429, 7.585, 13.341], [10.264, 4.131, 19.561]]}, "structure_after_r2SCAN": {"cell_angstrom": [10.5, 10.5, 29.0], "elements": "O Si Si Si O O O Si O O O O O O O Si O O Si Si O O Si O O Si O O Si O Si O Si O Si O O O Si O O O O O Si Si O O O Si O O O O Si O O Si O O O O O Si O Si O Si Si Si O O O O O Hf O Hf O O Hf Hf Hf Hf Hf O O O Hf O O O O Hf O Hf O O O O O O O O O O O O O Hf O Hf Hf O Hf Hf O O O O Hf Hf O O O Hf O O Hf O Hf Hf Hf O O O Hf O O O O Hf O O O O Sc Sc Sc O O Sc O O O O Sc Y Y O O O O Sc", "tags": "11101010011010101100010010001110100001111110111101101010100001010011101011112111111121212122222122121222122212212221111121112221112222112212212111111111111111111111", "positions_angstrom": [[1.595, 10.229, 12.141], [6.251, 9.288, 10.566], [10.14, 6.062, 12.107], [6.634, 8.382, 7.583], [5.772, 1.571, 12.974], [3.826, 2.789, 8.898], [6.676, 8.123, 11.627], [9.465, 2.589, 8.351], [0.504, 2.255, 7.887], [1.795, 8.508, 9.51], [0.408, 6.948, 11.012], [0.215, 10.23, 7.844], [4.665, 9.485, 10.581], [9.564, 5.928, 6.163], [6.956, 0.227, 10.954], [0.152, 10.073, 6.209], [1.725, 3.756, 10.299], [9.956, 4.604, 11.404], [8.408, 1.641, 5.914], [4.251, 2.934, 7.358], [5.741, 6.997, 7.585], [8.585, 8.814, 15.799], [5.97, 5.375, 7.506], [7.142, 5.053, 6.442], [6.677, 5.488, 11.437], [5.689, 0.572, 6.176], [8.088, 7.968, 7.04], [10.138, 7.206, 8.474], [0.288, 3.322, 10.961], [2.462, 2.899, 15.098], [6.004, 4.419, 10.477], [8.391, 1.663, 7.549], [3.31, 3.277, 10.351], [6.766, 9.087, 9.025], [2.854, 0.858, 6.222], [1.548, 0.157, 5.55], [4.211, 0.313, 5.506], [1.313, 0.812, 10.022], [0.278, 8.007, 9.785], [8.38, 1.659, 12.442], [4.381, 4.464, 10.702], [0.809, 8.961, 14.304], [3.437, 2.095, 11.423], [4.683, 4.481, 7.059], [2.104, 9.312, 13.37], [7.199, 9.66, 16.058], [6.562, 6.405, 13.874], [9.666, 2.443, 9.992], [3.076, 2.492, 6.297], [8.854, 2.173, 13.972], [9.898, 9.269, 10.383], [6.43, 4.784, 8.942], [0.562, 2.247, 12.14], [9.149, 4.119, 7.954], [7.106, 6.732, 12.391], [2.651, 0.53, 7.832], [8.778, 5.656, 15.823], [9.586, 7.378, 6.94], [9.504, 0.503, 5.515], [8.792, 3.213, 5.515], [6.974, 1.133, 5.325], [6.571, 2.91, 10.819], [6.045, 9.573, 6.67], [6.856, 1.617, 11.747], [5.433, 1.809, 7.213], [8.686, 4.574, 6.46], [5.054, 1.289, 15.601], [6.236, 1.316, 14.518], [3.49, 4.02, 15.727], [1.196, 0.878, 8.466], [7.405, 2.451, 14.782], [10.424, 8.464, 6.043], [8.859, 3.458, 19.602], [8.942, 5.886, 18.683], [1.936, 3.422, 19.547], [9.037, 7.176, 17.093], [10.637, 2.093, 21.48], [3.553, 4.89, 19.121], [3.698, 1.114, 17.658], [10.608, 8.709, 17.558], [1.766, 1.93, 17.702], [1.984, 7.582, 17.819], [10.584, 9.969, 19.211], [7.282, 9.896, 19.191], [7.137, 5.872, 22.868], [8.988, 8.769, 19.722], [5.389, 9.824, 23.233], [5.483, 6.056, 19.476], [5.389, 8.456, 21.763], [5.665, 9.054, 16.296], [3.633, 4.622, 21.283], [7.137, 7.34, 21.474], [10.641, 4.622, 21.286], [10.637, 5.871, 22.871], [3.635, 2.093, 21.477], [8.846, 2.146, 18.05], [5.384, 4.575, 23.233], [1.89, 9.821, 23.234], [3.653, 9.005, 17.898], [10.636, 7.341, 21.478], [5.424, 8.798, 19.642], [1.889, 4.574, 23.245], [1.886, 1.764, 23.295], [8.887, 1.767, 23.294], [10.391, 0.862, 17.571], [8.884, 7.019, 23.292], [7.144, 4.62, 21.285], [5.388, 1.765, 23.287], [3.333, 3.675, 17.361], [5.388, 3.206, 21.762], [7.145, 9.869, 21.28], [3.722, 10.112, 16.061], [1.887, 8.456, 21.76], [1.886, 7.017, 23.292], [8.888, 8.458, 21.76], [1.865, 6.998, 14.602], [1.844, 0.71, 19.28], [0.499, 5.921, 13.491], [3.709, 6.395, 17.704], [1.762, 8.653, 19.606], [10.637, 11.118, 22.866], [3.822, 10.362, 19.316], [1.841, 0.397, 16.218], [7.525, 0.369, 17.197], [3.639, 7.342, 21.478], [7.14, 11.121, 22.864], [10.639, 9.87, 21.279], [8.801, 0.787, 19.487], [7.098, 4.867, 18.987], [7.2, 3.283, 17.58], [1.886, 3.208, 21.769], [8.889, 3.21, 21.767], [3.636, 11.117, 22.864], [8.892, 4.576, 23.244], [2.79, 8.237, 15.861], [1.674, 5.951, 19.008], [3.636, 5.87, 22.869], [7.141, 2.092, 21.475], [5.656, 0.796, 19.15], [5.389, 7.018, 23.295], [8.891, 9.824, 23.236], [5.404, 7.502, 17.978], [3.636, 9.869, 21.278], [0.62, 6.632, 16.378], [5.054, 4.069, 15.428], [2.675, 5.336, 15.252], [10.456, 10.08, 15.819], [2.806, 9.856, 10.383], [6.846, 5.106, 15.335], [9.508, 3.604, 14.02], [8.726, 6.731, 12.442], [5.386, 2.272, 17.758], [10.574, 3.384, 17.443], [7.368, 8.281, 17.933], [5.247, 3.53, 19.384], [6.58, 5.963, 17.182], [10.208, 0.423, 11.296], [10.653, 4.568, 15.46], [2.431, 1.762, 13.232], [7.012, 10.403, 14.597], [3.231, 10.306, 14.027], [9.773, 1.021, 14.614], [2.722, 7.886, 13.004], [10.648, 4.67, 19.223]]}, "run_times": ["melt and quench of 2 cells with the learned potential PET-MAD, 64 runs (164 atoms): 3,015 to 5,520 s each on 4 vCPUs (AMD EPYC, Intel Xeon).", "r²SCAN relaxation, 128 runs (164 atoms): 101 to 997 s each on 16 vCPUs (AMD EPYC, Intel Xeon).", "HSE06 single point, 4 runs (164 atoms): 421 to 898 s each on 16 vCPUs (AMD EPYC, Intel Xeon)."]}